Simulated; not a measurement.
{"formula": "WMoO6", "space_group": "R3m", "property": "effective masses", "method": {"name": "r²SCAN without spin–orbit coupling or phonons, as the bare bands' conductivity masses, averaged over each edge's carriers at 300 K", "program": "The DFT code and BoltzTraP2 26.3.1", "known_error": "In our tests against HSE06 with spin–orbit coupling, r²SCAN's mean masses were 8% off for the electrons of 12 semiconductors and 13% off for the holes of nine, which were mostly too light."}, "notes": ["A carrier's mass is the harmonic mean over directions.", "The distance to the next band is the least at one k-point, among the states within 0.1 eV of the edge.", "Spin–orbit coupling on its heavy atoms can change the masses markedly.", "Coordinates of k are in the reciprocal axes of the conventional cell.", "The remaining notes are on the crystal's structure and ground state.", "The gap in r²SCAN is typically 20 to 30% too narrow, by our tests."], "structure": {"cell": {"a": 5.403, "c": 13.37}, "sites": [["W", "3a", 0, 0, 0], ["Mo", "3a", 0, 0, 0.4995], ["O", "9b", 0.1656, 0.8344, 0.6045], ["O", "9b", 0.1663, 0.8337, 0.1048]], "relaxed_in": "r²SCAN", "starting_structure": "a calculated one from the Alexandria database"}, "values": {"electron_mass_mₑ": 1.3, "electron_masses_by_direction_mₑ": {"in the ab plane": 1.4, "along c": 1.3}, "electron_density_of_states_mass_mₑ": 3.5, "effective_density_of_conduction_states_at_300_K_per_cm3": 1.7e+20, "conduction_bottom_at": "near k = (0, 0.13, 0.15)", "distance_to_the_next_conduction_band_eV": 0.0, "hole_mass_mₑ": 2.0, "hole_masses_by_direction_mₑ": {"in the ab plane": 1.9, "along c": 2.1}, "hole_density_of_states_mass_mₑ": 4.3, "effective_density_of_valence_states_at_300_K_per_cm3": 2.2e+20, "valence_top_at": "Γ", "distance_to_the_next_valence_band_eV": 0.03}, "ground_state": {"method": "r²SCAN", "program": "dft", "energy_above_hull_meV_per_atom": 23, "magnetic_order": "none"}, "notes_on_the_results": {"notes": ["The remaining notes are on the crystal's structure and ground state.", "Another structure of this formula, one from our own calculations in space group Pmn2_1, lies 19 meV per atom below the crystal."]}, "run_times": {"this_property": ["r²SCAN single point with band energies, 4 runs (8 atoms, 108 k-points): from 5 s (bands at 1 k-point) to 15 s (bands at 252 k-points) on 4 vCPUs (AMD EPYC), summing to 39 s.", "r²SCAN single point with band energies, 3 runs (8 atoms, 108 k-points): from 9 s (bands at 285 k-points) to 10 s (bands at 320 k-points) on 16 vCPUs (AMD EPYC), summing to 28 s.", "BoltzTraP2, band interpolation and Boltzmann transport (8 atoms, 5 bands, 663 irreducible k-points): 36 s on 4 vCPUs (AMD EPYC).", "Together these used 12 vCPU-minutes."]}}